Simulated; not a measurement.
{"formula": "CoRhSe4", "space_group": "P2/m", "property": "relaxed structure and formation energy", "method": {"name": "r²SCAN+rVV10", "program": "dft", "known_error": "On layered crystals in our tests, it missed measured formation enthalpies by 0.08 eV per atom and volumes by 1.9% on average. Its competing phases and elements may have used one too. Put on one zero, their energies agreed within 0.13 meV per atom in nine of ten, but about one magnetic run in fifty ended in another state."}, "notes": ["A learned potential took the relaxation's first steps, and DFT finished it. No distortion of lower symmetry was looked for, except any that an order of spins or orbitals brings, so the crystal may be unstable against one.", "The hull is built from a list of measured and predicted phases of these elements, in the same method. Most of those were relaxed by a learned potential and then loosely by DFT, which in a few left the potential's cell as it was.", "In our tests the cohesive energies of 22 transition metals missed by 0.4 eV per atom on average, and a compound carries its elements' errors in proportion.", "The states at the Fermi level are averaged over about 0.1 eV.", "A label such as Se1 counts that element's sites, in the structure's order.", "The formation energy is relative to ferromagnetic fcc Co (lower in r²SCAN+rVV10 than its usual form), fcc Rh and trigonal Se."], "values": {"formation_energy_eV_per_atom": -0.37, "energy_above_hull_meV_per_atom": 74, "cohesive_energy_eV_per_atom": 3.97, "band_gap_eV": 0.0, "states_at_fermi_level_per_eV_per_atom": 0.67, "unenhanced_sommerfeld_coefficient_mJ_per_K2_per_mol_of_atoms": 1.57, "density_g_per_cm3": 7.14, "volume_Å3_per_atom": 18.52, "magnetic_order": "none", "dimensions_of_bonding": 2, "is_polar": false, "nearest_neighbours_Å": {"Co–Se": 2.37, "Rh–Se": 2.47}, "neighbours": {"Co": "6 Se at 2.37 Å [CoSe₆ octahedron, angles 83 to 97°]", "Rh": "6 Se at 2.47 Å [RhSe₆ octahedron, angles 83 to 97°]", "Se1": "1 Co at 2.37 Å and 2 Rh at 2.47 Å", "Se2": "2 Co at 2.37 Å and 1 Rh at 2.47 Å"}, "shortest_distances_of_other_pairs_Å": {"Co–Co": 3.54, "Rh–Rh": 3.54, "Co–Rh": 3.56}, "lowest_mixture_of_other_formulas": [{"formula": "CoSe2", "space_group": "Pnnm", "share_of_atoms": 0.5, "formation_energy_eV_per_atom": -0.363, "structure_is_from": "the Materials Project"}, {"formula": "RhSe2", "space_group": "Pnma", "share_of_atoms": 0.5, "formation_energy_eV_per_atom": -0.525, "structure_is_from": "the Materials Project"}], "energy_above_that_mixture_meV_per_atom": 74}, "structure": {"cell": {"a": 5.082, "b": 3.536, "c": 6.183, "beta": 90.04}, "sites": [["Co", "1a", 0, 0, 0], ["Rh", "1f", 0, 0.5, 0.5], ["Se", "2m", 0.2577, 0, 0.3194], ["Se", "2n", 0.2454, 0.5, 0.844]], "relaxed_in": "r²SCAN+rVV10", "before_relaxation": {"source": "a calculated one from the Alexandria database", "space_group": "P2/m", "cell": {"a": 5.146, "b": 3.576, "c": 6.261, "beta": 90.25}, "sites": [["Co", "1a", 0, 0, 0], ["Rh", "1f", 0, 0.5, 0.5], ["Se", "2m", 0.255, 0, 0.3188], ["Se", "2n", 0.2428, 0.5, 0.8457]]}}, "notes_on_the_results": {"notes": ["Through its 6 Se, Co shares edges with 2 Co and 4 Rh. Through its 6 Se, Rh shares edges with 4 Co and 2 Rh.", "The strongest bonds, judged by their lengths, form layers, and the shortest contact between those is Se–Se at 3.23 Å.", "Another structure of this formula, one built by analogy with a form of CoRhS₄, in space group P2_1/c, lies 74 meV per atom below the crystal. That structure has a formation energy of −0.444 eV per atom and 17.7 Å³ per atom, and is listed with 12 atoms in its primitive cell. On its own mesh of k-points, that structure's gap is zero in r²SCAN+rVV10 (a full calculation may find another magnetic order, and a gap that differs by about 1 eV).", "No lower state came from starting with parallel or opposed spins."]}, "run_times": {"relaxation_and_ground_state": ["The learned potential PET-OMat, first guess at the structure, which DFT may not use (6 atoms): 8 s on 4 vCPUs (AMD EPYC).", "r²SCAN+rVV10 single point, 3 runs (6 atoms): from 11 s (90 k-points, spin-polarised) to 12 s (384 k-points, light settings) on 4 vCPUs (AMD EPYC), summing to 35 s.", "r²SCAN+rVV10 single point, 13 runs (spin-polarised, light settings): from 8 s (6 atoms, 400 k-points) to 23 s (12 atoms, 192 k-points) on 16 vCPUs (AMD EPYC), summing to 3.3 min.", "r²SCAN+rVV10 relaxation, 2 runs (6 atoms): 13 s (336 k-points, 8 steps) and 23 s (768 k-points, 5 steps) on 16 vCPUs (AMD EPYC).", "r²SCAN+rVV10 single point with band energies (6 atoms, 400 k-points, bands at 496 k-points): 13 s on 16 vCPUs (AMD EPYC).", "Together these used 68 vCPU-minutes."]}}